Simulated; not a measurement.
{"formula": "BeSiAsP", "space_group": "Cc", "property": "point defect", "of": {"defect": "O on P's site"}, "method": {"name": "HSE06 supercell at one k-point, with the atoms held where r²SCAN left them after a search in PBEsol, and corrected for its size", "program": "VASP 6.6.1, with our DFT code for the band gap and the permittivities, and pydefect 0.10.1 for the correction", "known_error": "Twenty donors' levels were 0.13 eV from measured ones on average, but the eight deeper than 0.1 eV were 0.3 off and the worst 1.2."}, "notes": ["Charges from +1 to −1 were calculated, in a supercell of 48 atoms whose images lie 9.8 Å apart. There, at one mean-value k-point, away from Γ, VASP relaxed nine defect structures with PBEsol, and then, with r²SCAN, the best at each charge that the defect held. A relaxation stops, often at its first step in the second functional, once it is predicted to gain under 4 meV more in the first or 8 meV in the second, and that gain is counted. One that runs out of steps may have up to 50 meV left. The size correction (after Kumagai and Oba) uses a static permittivity of 10.1 to 10.5 by axis.", "Only the nearest neighbours are listed, so longer bonds may be left out.", "The remaining notes are on the crystal's structure and ground state.", "The gap in r²SCAN is typically 20 to 30% too narrow, by our tests."], "caution": "Some of these results are doubtful; see the notes after them.", "values": {"host_band_gap_eV": 1.71, "stable_charges": [1, 0, -1], "transition_levels": [{"charges": "+1/0", "above_valence_band_eV": 1.15, "below_conduction_band_eV": 0.56}, {"charges": "0/-1", "above_valence_band_eV": 1.23, "below_conduction_band_eV": 0.48}]}, "structure": {"cell": {"a": 7.39, "b": 7.39, "c": 6.372, "beta": 125.22}, "sites": [["Be", "4a", 0, 0.133, 0], ["Si", "4a", 0.0134, 0.3807, 0.4999], ["As", "4a", 0.1241, 0.1164, 0.7501], ["P", "4a", 0.1392, 0.3685, 0.2499]], "relaxed_in": "r²SCAN", "starting_structure": "a calculated one from the Open Quantum Materials Database"}, "ground_state": {"method": "r²SCAN", "program": "our DFT code", "energy_above_hull_meV_per_atom": 4, "magnetic_order": "none"}, "notes_on_the_results": {"notes": ["VASP then ran HSE06 on three of the defect's structures and on the perfect cell, with the atoms held. Those are the states that were stable in r²SCAN or might become so, and the hybrid hasn't tested any other charge. The valence-band top is the perfect cell's highest level, moved by r²SCAN's step from its k-point to the true top, and the gap of 1.7 eV is HSE06's by our DFT code.", "As the Fermi level rises through the gap, the defect's charge goes from +1 to 0, then −1. (+1/0) lies 1.15 eV above the valence-band top and 0.56 eV below the conduction-band bottom. (0/−1) lies 1.23 eV above the valence-band top and 0.48 eV below the conduction-band bottom.", "Counting from the valence-band top, the study from r²SCAN's energies, in the same gap, has (+1/0) at 1.04 eV; (0/−1) at 1.25 eV.", "At a charge of +1, it has 2 Si at 1.71 Å, where P had 2 Be at 2.18 Å and 2 Si at 2.26 Å (of which 2 Be are now 2.98 to 3.10 Å away), and lies 0.7 Å off the site. At a charge of 0, with one unpaired electron and 52% of the atoms' spin on one Si, it has 2 Be at 1.73 Å and 1 Si at 1.74 Å, where P had 2 Be at 2.18 Å and 2 Si at 2.26 Å (of which 1 Si is now 3.02 Å away), and lies 0.6 Å off the site. At a charge of −1, it has 2 Be at 1.71 Å and 1 Si at 1.72 Å, where P had 2 Be at 2.18 Å and 2 Si at 2.26 Å (of which 1 Si is now 2.97 Å away), and lies 0.8 Å off the site.", "The charge 0 is stable by only 0.04 eV, which is within this method's error, so it may not be stable at all."]}, "run_times": {"this_property": ["Our DFT code, r²SCAN single point (8 atoms, 75 k-points): 9 s on 4 vCPUs (AMD EPYC).", "Our DFT code, HSE06 single point with band energies, 2 runs (8 atoms, 5×5×5 k-mesh): 47 s (bands at 1 k-point) and 58 s (bands at 2 k-points) on 16 vCPUs (AMD EPYC).", "Our DFT code, r²SCAN single point with band energies (8 atoms, 128 k-points, bands at 4 k-points): 12 s on 4 vCPUs (AMD EPYC).", "Our DFT code, r²SCAN DFPT Γ-point phonons, permittivity and Born charges with their ground state (8 atoms, 147 k-points, 686-point k-mesh for the density and further k-points of its own for the field's response): 75 s on 16 vCPUs (AMD EPYC).", "pydefect, finite-size charge corrections, 13 runs: 2 to 3 s each on 4 vCPUs, summing to 30 s.", "Its runs, timed or not, include those on the perfect crystal, and the semilocal search for the defect's structures."]}}